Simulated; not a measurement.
{"formula": "Sc2CoGa", "space_group": "Fm-3m", "property": "orbital make-up of the electronic states", "method": {"name": "r²SCAN, with Löwdin's projections of the states", "program": "our DFT code", "known_error": "In our tests on 61 crystals, our DFT code and VASP agreed within 0.05 eV on a centre and 1 point on a share nine times in ten, but another choice of orbitals often changes a share by 10 to 60% of itself, and typically moves a centre by 0.1 eV, or by 0.3 for an early metal's d and 0.7 for a metal's p."}, "notes": ["Our DFT code projects the states on free atoms' orbitals, made orthogonal by Löwdin's method, and our own script averages over energy, so counts and shares are approximate.", "A shell's centre is the mean energy of the middle 80% of its filled states, over all its element's atoms, and its marks are the means around their 10% and 90% points. Its count includes its share of the bonds, so a formally empty shell has one too.", "Energies are from the Fermi level, and states are counted down to −12 eV, or −17 for Sc 3d, Ga 4s and Ga 4p. A shell may have gaps between its marks, so its centre is a mean and needn't be a level. Weight in a distant band can pull a mark far out, and the centre too.", "Densities of states are of both spins, and are converged to about 5%, except beside narrow peaks and in dips. Those at the Fermi level are averaged over about 0.1 eV, so beside a steep edge they take in its tail.", "The rest of the states lies in shells that aren't named, such as most elements' outer s, or in no orbital, as between the atoms. Most metals' empty p shells aren't projected on, so their neighbours' counts and shares take in part of that weight.", "The d shell of Sc is wide enough to take in part of the neighbours' states, so its weight in the filled states and at the Fermi level can be too high.", "The remaining notes are on the crystal's structure and ground state.", "r²SCAN puts the magnetic metals Cr, Fe and Co too low in energy beside many of their compounds, so one that has been made can seem unstable, most of all where that element is among its competing phases.", "r²SCAN can give a metal moments that are too large, or that the real one lacks, and can choose the wrong order."], "structure": {"cell": {"a": 6.533}, "sites": [["Sc", "8c", 0.25, 0.25, 0.25], ["Co", "4a", 0, 0, 0], ["Ga", "4b", 0.5, 0.5, 0.5]], "relaxed_in": "r²SCAN", "starting_structure": "a calculated one from the Alexandria database"}, "values": {"filled_shells": {"Sc 3d": {"electrons_per_atom": 1.9, "centre_eV": -1.83, "lower_mark_eV": -4.6, "upper_mark_eV": -0.4}, "Co 3d": {"electrons_per_atom": 7.8, "centre_eV": -2.22, "lower_mark_eV": -3.4, "upper_mark_eV": -1.2}, "Ga 4s": {"electrons_per_atom": 1.3, "centre_eV": -6.72, "lower_mark_eV": -7.7, "upper_mark_eV": -4.0}, "Ga 4p": {"electrons_per_atom": 2.9, "centre_eV": -2.27, "lower_mark_eV": -4.3, "upper_mark_eV": -0.9}}, "states_at_the_fermi_level_per_eV_per_atom": 0.37, "mean_states_per_eV_per_atom_in_ranges_from_the_fermi_level": {"−1.5 to 0 eV": 0.82, "−0.3 to 0 eV": 0.41, "0 to 0.3 eV": 0.57, "0 to 1.5 eV": 0.68}, "shares_at_the_fermi_level_percent": {"Sc 3d": 68, "Co 3d": 13, "Ga 4p": 6, "Ga 4s": 1, "the rest": 12}, "states_at_the_fermi_level_per_eV_per_atom_of_its_element": {"Sc 3d": 0.51, "Co 3d": 0.2, "Ga 4s": 0.01, "Ga 4p": 0.092}}, "ground_state": {"method": "r²SCAN", "program": "our DFT code", "energy_above_hull_meV_per_atom": 20, "magnetic_order": "antiferromagnetic"}, "notes_on_the_results": {"notes": ["Within 1.5 eV of the Fermi level the density of states, per eV and atom and averaged over about 0.1 eV, is highest (2.22) at the lower end of that range. Within 1.5 eV of the Fermi level it is lowest (0.15) at +0.95 eV.", "The remaining notes are on the crystal's structure and ground state.", "The crystal lies 20 meV per atom above another structure of this formula, one from Alexandria in space group P4/mmm."]}, "run_times": {"this_property": ["Our DFT code, r²SCAN single point with density of states (8 atoms, 9×9×9 k-mesh, 17×17×17 k-mesh for the density of states, spin-polarised): 57 s on 16 vCPUs (Intel Xeon)."]}}